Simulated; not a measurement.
{"step": "Ge–H → bare Ge + H on a nearby anion", "site": "a dangling bond on Ge, backed by two Ge and one O", "place": "0.9 Å into the Ge from interface 1, Ge(001) under GeO₂", "stack": "GeO₂ on Ge(001)", "series": ["the step X–H → bare X + H on a nearby anion (X is the site's own atom), at the dangling bonds in a stack of GeO₂ on Ge(001)"], "model": "The clean cell has 193 atoms and is 11.4 × 11.4 Å in the plane. It repeats 18 Å of Ge and 11 Å of amorphous GeO₂, with no vacuum. In the plane the Ge has r²SCAN's lattice constant (a = 5.677 Å). The film is one small, fully bonded network of about 3.6 g/cm³, which stands in for the glass. The channel's atoms with one, two and three bonds to O number 4, 4 and 0 at interface 1, and 1, 4 and 3 at interface 2. The cell is one of 48 networks that were annealed by switching bonds under a model of springs, with six H atoms on chosen sorts of site. The learned potential PET-MAD relaxed the lowest, and r²SCAN chose among eight for a low energy, a clean gap, a small field in the channel and a usual density. The cell was aged until 47 anneals and pushes with PET-MAD proposed nothing that r²SCAN put 0.01 eV lower. r²SCAN then relaxed its atoms and its period. A real interface has many local structures, and this is only one.", "method": "Plane-wave PAW DFT in our DFT code, with waves that fade out about a cutoff of 510 eV and end at 561, the one k-point (¼, ¼, ¼) and 0.01 eV of Gaussian smearing. A model of springs sketched routes for this step, with its possible partners and the sides from which they meet. A learned potential followed those, and proposed 4 routes. The meta-GGA r²SCAN took a single point at each one's top, and relaxed the ends of the lowest 3, with all atoms free in a fixed lattice. It ran a climbing-image nudged elastic band of five inner images on 2 of them, and the one with about the lowest top is given, with a preference for the named bonds and for low ends. The screened hybrid HSE06 then relaxed that route's ends and band again. The values in the double range-separated hybrid HISS are single points on HSE06's structures. The values in the GGA RPBE are single points on r²SCAN's structures. The periodic images of each stage's fitted dipole are removed by this study's own model of layered dielectrics. Every functional's start, top and end were solved with a search for lower electronic states. This is one step at one site of one model, and another mechanism can be lower. The energies have no vibrations, tunnelling or temperature.", "known_errors": "Against 10 measured activation energies of H₂'s reaction with dangling bonds and of the H's loss, with zero-point terms, HSE06 was 0.35 eV off on average (16% of their size). That missed our marks, but beat predicting no change between like cases. The others' mean misses were: HISS 0.36 eV (17%), r²SCAN 0.39 eV (18%). At the Si and Ge of a channel, its barriers counted from H₂ in the gas were on average 0.33 eV too low (21%), and its energies to free an H atom 0.48 eV too high (18%). Some of the measured barriers count from H₂ dissolved in the oxide, which could move that first error by 0.1 eV (6%) either way. Those are all in Si, SiGe, SiC or SiO₂, and no other material's, passivant's or step's energy was checked. In 162 cases drawn at random, a wider search from another seed found a top over 0.1 eV lower in r²SCAN for 11, by up to 1.05 eV (65% of its barrier). In 124 cases, VASP's r²SCAN barrier on the same structures differed by 0.01 eV on average (0.9%).", "conventions": "The reaction energy is the end's less the start's. Each is this route's own local minimum, with the reactants or the products side by side, and their lowest form can lie well under it. Atoms keep their numbers in the clean stack, but for added ones and the site's own H, which follow those, and z runs across the layers. Each near atom is given in one periodic image, so a bond may cross the cell's edge. An IAO charge is an atom's charge in our DFT code's intrinsic atomic orbitals.", "bonds_in_HSE06": {"broken": ["Ge91–H194"], "formed": ["O145–H194"]}, "barrier_eV": {"HSE06": 0.83, "HISS": 1.01, "r²SCAN": 0.8, "RPBE": 0.64}, "reverse_barrier_eV": {"HSE06": 0.08, "HISS": 0.09, "r²SCAN": 0.05, "RPBE": 0.09}, "reaction_energy_eV": {"HSE06": 0.75, "HISS": 0.92, "r²SCAN": 0.75, "RPBE": 0.55}, "agreement_of_the_functionals": {"spread_of_the_barrier": "0.37 eV, or 45% of HSE06's barrier", "all_give_the_reaction_energy_one_sign": true}, "paths": {"HSE06": {"distance_along_it_angstrom": [0.0, 0.39, 0.76, 1.17, 1.54, 1.85, 2.17], "uncorrected_energy_eV": [0.0, 0.02, 0.1, 0.44, 0.84, 0.77, 0.76], "lengths_angstrom": {"Ge91–H194": [1.51, 1.51, 1.51, 1.58, 1.83, 2.05, 2.15], "O145–H194": [2.36, 2.24, 2.05, 1.65, 1.2, 1.04, 1.01]}}, "r²SCAN": {"distance_along_it_angstrom": [0.0, 0.4, 0.82, 1.21, 1.61, 1.91, 2.19], "uncorrected_energy_eV": [0.0, 0.02, 0.1, 0.42, 0.81, 0.76, 0.76], "lengths_angstrom": {"Ge91–H194": [1.51, 1.51, 1.51, 1.57, 1.84, 2.05, 2.12], "O145–H194": [2.38, 2.28, 2.06, 1.68, 1.2, 1.05, 1.03]}}}, "hydrogen's_vibrations_in_r²SCAN": {"moving_atoms_with_all_others_held": ["H194"], "harmonic_modes_per_cm": {"start": [589, 668, 2204], "top": ["725i", 916, 1240], "end": [703, 1200, 2437]}, "zero_point_energy_to_add_eV": {"barrier": {"H": -0.081, "D": -0.057}, "reverse_barrier": {"H": -0.135, "D": -0.096}, "reaction_energy": {"H": 0.054, "D": 0.039}}}, "rates": {"about": "Estimates as (kT/h) exp(−barrier/kT), with any zero-point term above, and with no entropy or tunnelling. They are for atoms that already lie as at that end, so the supply of a reactant isn't in them. A barrier under 0.15 eV has none, nor has a path with no top between its ends, or an end that is held or that lies over a dip. The isotope ratio is from the harmonic partition functions of the modes above. An error of 0.1 eV is a factor of 18 at 125 °C, and of 6 at 400 °C.", "forward at 125 °C": {"log10_per_second": {"HSE06": 3.4, "HISS": 1.2, "r²SCAN": 3.8, "RPBE": 5.8}, "spread_in_decades": 4.6, "rate_over_that_with_D_for_every_moving_H": 2.3}, "forward at 400 °C": {"log10_per_second": {"HSE06": 7.5, "HISS": 6.2, "r²SCAN": 7.8, "RPBE": 9.0}, "spread_in_decades": 2.8, "rate_over_that_with_D_for_every_moving_H": 1.8}}, "electrons_in_HSE06": {"gap of Ge, eV": 0.67, "start": {"iao_charges": {"H194": -0.04, "Ge91": 0.62, "O145": -0.81}}, "top": {"iao_charges": {"H194": 0.21, "Ge91": 0.37, "O145": -0.72}, "localised orbitals over the valence edge of Ge": [{"eV": -0.69, "spin": "both", "filling": 1.0, "largest_shares": {"Ge91": 0.12, "H194": 0.1, "Ge81": 0.08, "Ge88": 0.05}}]}, "end": {"iao_charges": {"H194": 0.33, "Ge91": 0.3, "O145": -0.7}, "localised orbitals over the valence edge of Ge": [{"eV": -0.49, "spin": "both", "filling": 1.0, "largest_shares": {"Ge91": 0.19, "Ge81": 0.1, "H194": 0.08, "Ge88": 0.07}}]}}, "ends_in_HSE06": {"start": [{"atom": "H194", "bonds_angstrom": {"Ge91": 1.51}}, {"atom": "Ge91", "bonds_angstrom": {"H194": 1.51, "O165": 1.763, "Ge81": 2.432, "Ge88": 2.453}, "bond_angles_degrees": [103.6, 104.4, 107.6, 109.6, 111.0, 119.6]}, {"atom": "O145", "bonds_angstrom": {"Ge126": 1.758, "Ge92": 1.826}, "bond_angles_degrees": [128.6]}], "end": [{"atom": "H194", "bonds_angstrom": {"O145": 1.014}}, {"atom": "Ge91", "bonds_angstrom": {"O165": 1.798, "Ge81": 2.492, "Ge88": 2.528}, "bond_angles_degrees": [97.9, 98.5, 100.2]}, {"atom": "O145", "bonds_angstrom": {"H194": 1.014, "Ge126": 1.84, "Ge92": 2.095}, "bond_angles_degrees": [105.0, 110.8, 129.5]}]}, "near_atoms_in_HSE06_angstrom": {"start": {"H194": [-0.68, -0.77, 0.17], "O145": [0.83, 1.01, 0.52], "Ge91": [-1.27, -1.15, -1.16], "Ge126": [-0.3, 1.56, 1.75], "O156": [-1.93, 1.07, 1.29], "Ge92": [1.68, 1.98, -0.77], "O165": [-2.53, -2.31, -0.75], "Ge81": [0.36, -2.3, -2.56], "Ge88": [-2.44, 0.55, -2.49], "O141": [-0.16, 3.29, 1.63], "O148": [-0.14, -2.68, 2.4], "O147": [-0.03, 1.14, 3.42], "O170": [3.23, -2.17, -0.55], "Ge84": [3.01, 0.61, -2.43], "O144": [2.6, -2.27, 2.23], "Ge90": [2.07, -3.38, -1.14], "Ge83": [0.29, 3.36, -2.32], "O158": [1.27, -3.96, 0.33], "O187": [-2.97, -2.43, 2.14], "Ge117": [-1.64, -2.54, 3.26], "Ge97": [3.44, 3.31, 0.34], "O183": [4.26, 2.31, 1.56], "Ge94": [-3.68, -3.53, -1.26], "Ge73": [-1.05, -3.73, -3.96]}, "top, those over 0.1 Å from the start": {"H194": [0.0, 0.0, 0.0], "O145": [0.67, 0.87, 0.48], "Ge91": [-1.12, -1.01, -1.03], "Ge126": [-0.39, 1.5, 1.83], "O156": [-2.0, 0.96, 1.41], "O165": [-2.38, -2.22, -0.62], "O141": [-0.18, 3.2, 1.58], "O148": [-0.2, -2.72, 2.33], "O187": [-3.05, -2.37, 2.23], "Ge94": [-3.53, -3.41, -1.21]}, "end, those over 0.1 Å from the start": {"H194": [0.3, 0.13, 0.22], "O145": [0.75, 0.96, 0.59], "Ge91": [-1.12, -1.04, -0.88], "Ge126": [-0.4, 1.57, 1.9], "O156": [-1.98, 1.01, 1.43], "Ge92": [1.74, 2.02, -0.91], "O165": [-2.43, -2.26, -0.65], "Ge88": [-2.35, 0.48, -2.48], "O147": [-0.01, 1.17, 3.53], "O187": [-3.04, -2.38, 2.21], "Ge94": [-3.57, -3.45, -1.23]}}, "other_routes_in_r²SCAN": ["Its top lies 0.16 eV over the given one's."], "run_times": ["r²SCAN relaxation in our DFT code (193 atoms): 119 s on 16 vCPUs (AMD EPYC).", "r²SCAN single point with a search for lower states in our DFT code, 5 runs (193 atoms): 159 to 675 s each on 16 vCPUs (AMD EPYC, AMD EPYC 9755, Intel Xeon).", "sketches of the reaction's routes from a model of springs: 4 s on 2 vCPUs (Intel Xeon).", "searches for saddles and their ends with a learned potential, and not DFT (193 atoms): 12 s on one shared H100.", "r²SCAN single point in our DFT code, 4 runs (193 atoms): 48 to 85 s each on 16 vCPUs (AMD EPYC, Intel Xeon, Intel Xeon 6975P-C).", "r²SCAN relaxation of a reaction's end in our DFT code, 6 runs (193 atoms): 114 to 399 s each on 16 vCPUs (AMD EPYC, AMD EPYC 9755, Intel Xeon, Intel Xeon 6975P-C).", "r²SCAN elastic band in our DFT code, 2 runs (193 atoms): 936 to 1,145 s each on 32 vCPUs (AMD EPYC 9755).", "HSE06 relaxation in our DFT code (193 atoms): 317 s on 32 vCPUs (AMD EPYC).", "HSE06 single point with a search for lower states in our DFT code (193 atoms): 48 s on one H200.", "HSE06 relaxation of a reaction's end in our DFT code, 2 runs (193 atoms): 393 to 470 s each on 32 vCPUs (AMD EPYC 9755).", "HSE06 elastic band in our DFT code (193 atoms): 91 s on one H100.", "HSE06 single point with a search for lower states in our DFT code, 4 runs (193 atoms): 43 to 58 s each on one H100.", "HISS single point with a search for lower states in our DFT code, 4 runs (193 atoms): 57 to 73 s each on one H100.", "HISS single point with a search for lower states in our DFT code (193 atoms): 60 s on one H200.", "RPBE single point with a search for lower states in our DFT code, 5 runs (193 atoms): 150 to 497 s each on 16 vCPUs (AMD EPYC, Intel Xeon, Intel Xeon 6975P-C).", "r²SCAN displacements of hydrogen in our DFT code, 3 runs (193 atoms): 265 to 679 s each on 16 vCPUs (AMD EPYC, Intel Xeon)."]}